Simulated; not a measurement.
{"formula": "NaErGeO4", "space_group": "Pnma", "property": "electric field gradients and quadrupole couplings", "method": {"name": "r²SCAN", "program": "our DFT code", "known_error": "In our tests on 74 crystals, 83 quadrupole couplings of various elements lay typically 10% from the measured ones, and within 25% four times in five, though small ones can be far off."}, "notes": ["The gradients are for atoms at rest. Vzz is the tensor's principal value of largest size. A coupling is the size of eQVzz/h, for the isotope's tabulated quadrupole moment Q (Stone, IAEA, INDC(NDS)-0833, 2021). A site's number counts its element's sites in the structure's order.", "Any hyperfine field from the 4f moments of Er is left out.", "The remaining notes are on the crystal's structure and ground state.", "Er is calculated as trivalent, with its 4f electrons held in the core, so their moment and levels are left out. Its PAW file is pslibrary's, regenerated with an added f projector that was set by agreement with VASP.", "The gap in r²SCAN is usually too narrow, but the 4f levels that are left out, above all Pr's and Tb's, can really lie inside a wide gap, and make the real one narrower still."], "caution": "Some of these results are doubtful; see the notes after them.", "structure": {"cell": {"a": 11.321, "b": 6.376, "c": 5.243}, "sites": [["Na", "4a", 0, 0, 0], ["Er", "4c", 0.2231, 0.25, 0.4955], ["Ge", "4c", 0.4026, 0.25, 0.0544], ["O", "4c", 0.0463, 0.25, 0.3261], ["O", "4c", 0.3893, 0.25, 0.7263], ["O", "8d", 0.1744, 0.5409, 0.709]], "relaxed_in": "r²SCAN", "starting_structure": "a calculated one from the Materials Project"}, "values": {"sites": {"Na": {"Vzz_1e21_V_per_m2": 1.3, "asymmetry": 0.46, "Vzz_axis": "at 82° to its shortest bond (to O)", "isotope": "23Na", "quadrupole_coupling_size_MHz": 3.27, "highest_NQR_line_MHz": 1.69}, "Er": {"Vzz_1e21_V_per_m2": null}, "Ge": {"Vzz_1e21_V_per_m2": 6.17, "asymmetry": 0.94, "isotope": "73Ge", "quadrupole_coupling_size_MHz": 29.2, "highest_NQR_line_MHz": 4.51}, "O1": {"Vzz_1e21_V_per_m2": 8.97, "asymmetry": 0.03, "isotope": "17O", "quadrupole_coupling_size_MHz": 5.55, "highest_NQR_line_MHz": 1.66}, "O2": {"Vzz_1e21_V_per_m2": 9.57, "asymmetry": 0.12, "isotope": "17O", "quadrupole_coupling_size_MHz": 5.92, "highest_NQR_line_MHz": 1.77}, "O3": {"Vzz_1e21_V_per_m2": 7.44, "asymmetry": 0.07, "isotope": "17O", "quadrupole_coupling_size_MHz": 4.6, "highest_NQR_line_MHz": 1.38}}}, "ground_state": {"method": "r²SCAN", "program": "our DFT code", "energy_above_hull_meV_per_atom": 0, "magnetic_order_without_4f_moments": "none"}, "notes_on_the_results": {"notes": ["In 10²¹ V/m², Vzz comes out as +15.6 (asymmetry 0.57) at Er. That isn't given as a value, since the 4f electrons are frozen as a round shell, which leaves out their own gradient.", "Where the asymmetry is near 1, Vzz's sign and axis say little."]}, "run_times": {"this_property": ["Our DFT code, r²SCAN single point with electric field gradients (28 atoms, 108 k-points): 12 s on 16 vCPUs (AMD EPYC)."]}}